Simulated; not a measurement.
{"formula": "TaCrMnGa", "space_group": "F-43m", "property": "plasma frequency and Fermi velocity", "method": {"name": "r²SCAN", "program": "The DFT code and BoltzTraP2 26.3.1", "known_error": "In our tests on 28 metals, its plasma frequencies missed the measured ones by 13% in the median and were mostly too high, most of all in the magnets Fe and FeSn, at 1.7 and 2.6 times the measured."}, "notes": ["BoltzTraP2 interpolated the bands from 2024 irreducible k-points. The sums over the Fermi surface are at 300 K, without spin–orbit coupling. The plasma frequency is Drude's, unscreened. All electrons are taken to have one mean free path λ, which isn't calculated. Correlations that make electrons heavier are left out.", "These are the figures of the magnetic order that is given, and can change much with that order.", "The remaining notes are on the crystal's structure and ground state.", "r²SCAN puts the magnetic metals Cr, Fe and Co too low in energy beside many of their compounds, so one that has been made can seem unstable, most of all where that element is among its competing phases.", "r²SCAN can give a metal moments that are too large, or that the real one lacks, and can choose the wrong order."], "caution": "Some of these results are doubtful; see the notes after them.", "structure": {"cell": {"a": 6.032}, "sites": [["Ta", "4a", 0, 0, 0], ["Cr", "4c", 0.25, 0.25, 0.25], ["Mn", "4d", 0.75, 0.75, 0.75], ["Ga", "4b", 0.5, 0.5, 0.5]], "relaxed_in": "r²SCAN", "starting_structure": "a calculated one from the Open Quantum Materials Database"}, "values": {"plasma_frequency_eV": 0.56, "rms_fermi_velocity_1e5_m_per_s": 2.91, "resistivity_times_mean_free_path_1e-16_ohm_m2": 507, "spin_polarisation_of_current_percent": -68}, "ground_state": {"method": "r²SCAN", "program": "dft", "energy_above_hull_meV_per_atom": 97, "magnetic_order": "ferromagnetic"}, "notes_on_the_results": {"notes": ["The mean plasma frequency is 0.22 eV for the majority spin and 0.51 eV for the minority spin, which add in squares. In these sums the two spins have 0.01 and 0.01 states per eV and atom, with root-mean-square velocities of 2.05 and 3.24 × 10⁵ m/s. With one relaxation time, the current's spin polarisation is 68%, in favour of the minority spin.", "In this method it has few carriers, whose number rests on a slight overlap of the bands, so these figures are only rough."]}, "run_times": {"this_property": ["r²SCAN single point with band energies, 7 runs (4 atoms, 9×9×9 k-mesh, spin-polarised): from 14 s (bands at 56 k-points) to 43 s (bands at 320 k-points) on 4 vCPUs (Intel Xeon), summing to 3.6 min.", "r²SCAN single point with band energies, 3 runs (4 atoms, 9×9×9 k-mesh, spin-polarised): from 15 s to 28 s (both of those: bands at 1,012 k-points) on 16 vCPUs (Intel Xeon), summing to 62 s.", "BoltzTraP2, band interpolation and Boltzmann transport, 5 runs (4 atoms, 6 bands): from 5 s (145 irreducible k-points) to 60 s (2,024 irreducible k-points) on 4 vCPUs (AMD EPYC), summing to 88 s.", "Together these used 37 vCPU-minutes."]}}